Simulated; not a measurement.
{"step": "CH2C(CH)C(CH2)O* + O* → CH2C(C)C(CH2)O* + OH*", "face": "Ru(10-11)", "about": "Part of a network of reactions for the thermal atomic layer deposition of Ru on itself. The slab was cut from the crystal at rev-vdW-DF2's lattice (a = 2.711, c = 4.276 Å), and is 6.5 Å thick, with its lowest 50% of atoms held. In rev-vdW-DF2 its surface energy is 10% above that of the lowest face that was tried, (0001). In rev-vdW-DF2's tests of this slab with Cl, CO and an adatom, a finer k-mesh than the energies' moved an energy of adsorption by up to 0.02 eV (1.0%), a wider cell (where the site was the same) by 0.008 eV (0.4%), and more held layers by 0.09 eV (4.8%), where the percentages are of those energies' mean size.", "method": "Plane-wave PAW DFT in our DFT code. rev-vdW-DF2 made the structures and vibrations, from starts that learned potentials proposed, and r²SCAN+rVV10, optB88-vdW and RPBE are single points on those structures. optB88-vdW is close kin to rev-vdW-DF2, so their agreement shows little, and RPBE has no dispersion, so it binds large fragments too weakly. A star marks what is adsorbed. Each fragment is alone in its cell on a clean face, where a film that grows is crowded and rough. Energies are electronic, with no zero-point energy unless they say so. The slab is Ru56, with its lowest 28 atoms held, in a cell of 0.93 nm² by 22.5 Å, with a dipole correction. Its k-mesh is 2×2 shifted for structures and 3×3 for energies, which are extrapolated from a Gaussian smearing of 0.2 eV. Each energy had a search for lower electronic states. rev-vdW-DF2's also tested for a magnet, and the other methods have spin only where it found one. Wavenumbers are with the slab held still, so by the reduced mass the stretch of a bond to one of its atoms is too low, by up to about half where that atom is much the lighter. Reactants and products are each at their lowest found, and apart, from runs that aren't among those timed here. Atoms count as bonded within 1.22 times the sum of their covalent radii plus 0.1 Å, and hollows of different stacking aren't told apart.", "search": "The learned potential PET-MAD began 18 scans and 40 guesses with the bonds half made, and refined the lowest, which it also tried at 24 other places. Another learned potential climbed from 32 copies of the lowest tops. DFT tried 4 of the lowest paths, and a lower one may exist. Moves between sites and conformers are taken to be faster than the step. One calculator jumped between all these structures, which is the likely cause of any warning on its trajectory's energy.", "known_errors": ["Against 15 barriers of small molecules on Ru, Rh, Ir and NiAl, derived from measurements (three are those of functionals that match molecular beams, one of them RPBE), the mean absolute error was 0.41 eV (46% of the mean size) in rev-vdW-DF2, 0.50 (55%) in r²SCAN+rVV10, 0.35 (39%) in optB88-vdW and 0.16 (18%) in RPBE. On average rev-vdW-DF2 put the 7 from the gas 0.56 eV (77%) too low, the 5 splittings on the surface 0.29 eV (31%) too low and the 3 recombinations 0.28 eV (22%) too high. In rev-vdW-DF2, 29 differences between them of over 0.2 eV (0.87 on average) were 58% off, and 86% had the right sign. So rev-vdW-DF2 missed our pass mark (0.2 eV and 25%, with differences under 50% off and 85% right in sign). RPBE met it. Trends between faces are barely tested. No measured case had a halogen, a precursor or a large ligand, or was on Mo or a silicide.", "A random 162 steps were searched again on PET-MAD alone, about three times as hard and from another seed. In rev-vdW-DF2 its top was over 0.1 eV lower (about 14% of a typical barrier) in 24, and that much higher in 11. Only 10 of the lower ones were converged saddles that lead to the products, and those were at most 0.5 eV lower.", "As a test of the program alone, VASP made r²SCAN+rVV10 single points on the same structures for 1099 steps of smaller fragments without spin. Its barriers differed from our DFT code's by a mean 0.004 eV (0.6% of their mean size), and by at most 0.03."], "outcome": "The top is a saddle that was converged on DFT's forces, with a negative curvature along its mode. DFT relaxations from its two sides gave the structures before and after it. Those could stop at 0.05 eV/Å, so either may be a shelf and no true minimum.", "top_above_the_reactants_eV": {"rev-vdW-DF2": 1.47, "r²SCAN+rVV10": 1.63, "optB88-vdW": 1.42, "RPBE": 1.45, "range": "0.21 eV, 14% of their mean size (0.21 eV without RPBE)"}, "reaction_energy_eV": {"rev-vdW-DF2": 0.11, "r²SCAN+rVV10": 0.1, "optB88-vdW": 0.19, "RPBE": 0.28, "range": "0.18 eV, 106% of their mean size (0.09 eV without RPBE)", "signs": "agree"}, "rates": {"about": "By transition-state theory, at kT/h over the highest in free energy of the top and the two sides, with no tunnelling, diffusion or count of equivalent paths. Where two fragments meet, a constant is per site, and is to be multiplied by both coverages. The adsorbate's atoms vibrate harmonically on a rigid slab, with imaginary modes and those under 50 cm⁻¹ raised to that, which understates the entropy of what is loosely bound.", "°C": [200, 300, 400], "forward": {"rev-vdW-DF2_zero_point_change_to_the_top_eV": -0.14, "rev-vdW-DF2_prefactor_over_the_top_at_300_°C_per_s": "7.9e+12", "log10_rate_constant_per_s": {"rev-vdW-DF2": [-1.3, 1.2, 3.0], "r²SCAN+rVV10": [-3.0, -0.2, 1.8], "optB88-vdW": [-0.8, 1.7, 3.4], "RPBE": [-1.1, 1.4, 3.1], "range": [2.2, 1.9, 1.6], "range_without_RPBE": [2.2, 1.9, 1.6]}}, "backward": {"rev-vdW-DF2_zero_point_change_to_the_top_eV": -0.1, "rev-vdW-DF2_prefactor_over_the_top_at_300_°C_per_s": "4.0e+12", "log10_rate_constant_per_s": {"rev-vdW-DF2": [-0.8, 1.6, 3.2], "r²SCAN+rVV10": [-2.7, 0.0, 1.8], "optB88-vdW": [0.6, 2.7, 4.1], "RPBE": [1.1, 3.1, 4.5], "range": [3.8, 3.1, 2.7], "range_without_RPBE": [3.3, 2.7, 2.3]}}}, "in_rev-vdW-DF2": {"apart": {"CH2C(CH)C(CH2)O*": "C to 3 Ru; C to 1 Ru (×3); O to 2 Ru", "O*": "O to 3 Ru", "CH2C(C)C(CH2)O*": "C to 4 Ru; C to 1 Ru (×4); O to 2 Ru", "OH*": "O to 3 Ru"}, "along_the_path": {"before": {"eV_against_the_top_on_the_structures_mesh": -0.68, "parting_C1–H2_Å": 1.1, "forming_H2–O12_Å": 2.13, "bonded": "C to 2 Ru; C to 1 Ru (×4); O to 1 Ru; O to 2 Ru"}, "top": {"eV_against_the_top_on_the_structures_mesh": 0.0, "parting_C1–H2_Å": 1.4, "forming_H2–O12_Å": 1.18, "bonded": "C to 2 Ru; C to 1 Ru (×4); O to 1 Ru; O to 2 Ru"}, "after": {"eV_against_the_top_on_the_structures_mesh": -0.23, "parting_C1–H2_Å": 2.22, "forming_H2–O12_Å": 0.99, "bonded": "C to 2 Ru; C to 1 Ru (×4); O to 1 Ru; O to 2 Ru"}}, "at_the_top": {"bonds_to_the_slab_Å": {"C1–Ru(s)": [2.01, 2.04], "C3–Ru(s)": [2.27], "C4–Ru(s)": [2.15], "C7–Ru(s)": [2.41], "C8–Ru(s)": [2.21], "O11–Ru(s)": [2.04], "O12–Ru(s)": [2.0, 2.01]}, "own_bonds_Å": {"C1–H2": 1.4, "C1–C3": 1.43, "C3–C4": 1.48, "C3–C7": 1.5, "C7–C8": 1.43, "C7–O11": 1.34, "H2–O12": 1.18}, "bader_charge_e": -1.64, "bader_charges_e": {"C1": -0.48, "C3": -0.08, "C4": -0.17, "C7": 0.58, "C8": -0.14, "O11": -1.03, "O12": -0.89}, "work_function_eV": {"clean": 5.2, "with_it": 5.04}, "d_band_centre_of_the_bonded_atoms_when_clean_eV": -1.38, "largest_move_of_a_slab_atom_Å": 0.14, "wavenumbers_cm-1": "1286i 119 146 184 303 323 330 355 363 395 434 498 512 526 544 603 620 662 686 753 857 937 953 978 1067 1103 1195 1214 1246 1299 1372 1423 2798 3022 3038 3120", "structure_Å": "C1 0.00 0.00 1.40; H2 0.00 -1.38 1.68; C3 1.01 0.94 1.77; C4 0.65 2.38 1.80; H5 1.26 3.03 2.43; H6 -0.42 2.51 2.08; C7 2.43 0.50 2.02; C8 3.46 1.45 2.27; H9 4.41 1.03 2.62; H10 3.21 2.42 2.68; O11 2.73 -0.80 1.98; O12 -0.04 -2.53 1.40; Ru(s) 1.09 0.08 -0.33; Ru(s) -1.55 0.07 0.14; Ru(s) 1.08 2.79 -0.26; Ru(s) 3.45 1.47 0.06; Ru(s) 3.37 -1.28 0.11; Ru(s) 1.10 -2.69 -0.24; Ru(s) -1.56 -2.69 0.11"}}, "run_times": ["a search for a fragment's poses with the learned potential PET-MAD (67 atoms): 376 s on 16 vCPUs (Intel Xeon).", "a search for a step's saddles with the learned potential PET-MAD (68 atoms): 1,492 s on 16 vCPUs (Intel Xeon).", "rev-vdW-DF2 search for a saddle and its ends in our DFT code, with the learned potential PET-MAD choosing the steps, 2 runs (68 atoms): 310 to 676 s each on 16 vCPUs (AMD EPYC, Intel Xeon).", "rev-vdW-DF2 relaxation of a slab in our DFT code (56 atoms): 27 s on 16 vCPUs (AMD EPYC).", "rev-vdW-DF2 single point on a slab in our DFT code, with a search for lower electronic states, 3 runs (56 to 68 atoms): 19 to 218 s each on 16 vCPUs (AMD EPYC).", "r²SCAN+rVV10 single point on a slab in our DFT code, with a search for lower electronic states, 2 runs (56 to 68 atoms): 134 to 419 s each on 16 vCPUs (AMD EPYC, Intel Xeon).", "optB88-vdW single point on a slab in our DFT code, with a search for lower electronic states, 2 runs (56 to 68 atoms): 45 s each on 16 vCPUs (AMD EPYC).", "RPBE single point on a slab in our DFT code, with a search for lower electronic states, 2 runs (56 to 68 atoms): 31 to 65 s each on 16 vCPUs (AMD EPYC, Intel Xeon).", "searches for saddles and their ends with a learned potential, and not DFT (68 atoms): 15 s on one shared H100.", "rev-vdW-DF2 force constants of an adsorbate by finite differences in our DFT code, 2 runs (68 atoms): 404 to 508 s each on 16 vCPUs (AMD EPYC)."]}